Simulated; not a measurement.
{"formula": "FrCdSbTe3", "space_group": "P2_1/m", "property": "electric field gradients and quadrupole couplings", "method": {"name": "r²SCAN+rVV10", "program": "dft", "known_error": "In our tests on 74 crystals, 83 quadrupole couplings of various elements lay typically 10% from the measured ones, and within 25% four times in five, though small ones can be far off."}, "notes": ["The gradients are for atoms at rest. Vzz is the tensor's principal value of largest size. A coupling is the size of eQVzz/h, for the isotope's tabulated quadrupole moment Q (Stone, IAEA, INDC(NDS)-0833, 2021). A site's number counts its element's sites in the structure's order.", "Spin–orbit coupling is left out, which can move the gradients at and beside Sb and Te. In our tests it moved some heavy elements' by next to nothing, and Bi's in Bi₂Se₃ by over half.", "We haven't compared a gradient at Fr with measurement, so the known error doesn't cover it.", "The remaining notes are on the crystal's structure and ground state.", "Nearly all the compounds of Fr from which the hull is built are copies of like elements' compounds, so a missing competing phase is likelier than usual.", "The gap in r²SCAN+rVV10 is typically 20 to 30% too narrow, by our tests.", "With spin–orbit coupling a gap in r²SCAN+rVV10 is usually too narrow, so it needn't be nearer the real one than the gap without."], "caution": "Some of these results are doubtful; see the notes after them.", "values": {"sites": {"Fr": {"Vzz_1e21_V_per_m2": -8.84, "asymmetry": 0.69}, "Cd": {"Vzz_1e21_V_per_m2": -2.51, "asymmetry": 0.46}, "Sb": {"Vzz_1e21_V_per_m2": -7.93, "asymmetry": 0.13, "Vzz_axis": "towards a neighbouring Te", "isotope": "121Sb", "quadrupole_coupling_size_MHz": 104, "highest_NQR_line_MHz": 31.1}, "Te1": {"Vzz_1e21_V_per_m2": -8.49, "asymmetry": 0.86}, "Te2": {"Vzz_1e21_V_per_m2": 23.9, "asymmetry": 0.26}, "Te3": {"Vzz_1e21_V_per_m2": -5.54, "asymmetry": 0.45}}}, "structure": {"cell": {"a": 10.006, "b": 4.537, "c": 11.117, "beta": 110.61}, "sites": [["Fr", "2e", 0.2225, 0.25, 0.263], ["Cd", "2e", 0.0837, 0.25, 0.6204], ["Sb", "2e", 0.6722, 0.25, 0.1195], ["Te", "2e", 0.1201, 0.25, 0.8847], ["Te", "2e", 0.527, 0.25, 0.8484], ["Te", "2e", 0.7846, 0.25, 0.4497]], "relaxed_in": "r²SCAN+rVV10", "starting_structure": "a guess, made by putting other elements into another crystal's structure, with its cell estimated from like compounds, by learned potentials and a fit to DFT's volumes"}, "ground_state": {"method": "r²SCAN+rVV10", "program": "dft", "energy_above_hull_meV_per_atom": 3, "magnetic_order": "none"}, "notes_on_the_results": {"notes": ["By Löwdin's projections, Sb's p orbital along the axis of Vzz holds 0.91 electrons, and the two across it 0.88 each on average. These counts move charge from anions to cations, so they compare only between sites with like neighbours, and to about 0.03 electron. In our tests an imbalance of under 0.2 electron followed the gradient poorly.", "Where the asymmetry is near 1, Vzz's sign and axis say little."]}, "run_times": {"this_property": ["r²SCAN+rVV10 single point with electric field gradients (12 atoms, 80 k-points): 32 s on 16 vCPUs (Intel Xeon).", "r²SCAN+rVV10 single point (12 atoms, 80 k-points): 30 s on 16 vCPUs (Intel Xeon).", "Together these used 17 vCPU-minutes."]}}